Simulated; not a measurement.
{"formula": "PbVO3Cl", "space_group": "Pnma", "property": "refractive index and optical absorption", "method": {"name": "r²SCAN+rVV10 by independent particles, moved to HSE06's gap, without excitons, local fields, phonons or spin–orbit coupling", "program": "dft", "known_error": "In our tests on 54 crystals with direct gaps over 1.2 eV, it missed the refractive index measured below the gap by 3% on average, while Abbe numbers were about a quarter too high, and absorption near the edge was often only half the measured."}, "notes": ["Local fields would lower the index and the absorption most for light polarised perpendicular to its layers. In our tests on four layered semiconductors, that index less the one within the layers was 0.2 to 0.6 too high, so a large birefringence may be half the real one, and a small one many times too small or of the wrong sign. If p, d or f levels of Pb form a band edge, spin–orbit coupling mixes them, which can brighten a weak or forbidden transition, though not one that parity forbids, and can shrink the spread between polarisations.", "The onsets share the error of HSE06's gap. In our tests on 25 oxides of early transition metals to which it gave 2 to 4 eV, HSE06 missed the measured gap, mostly an edge of absorption, by 0.4 eV on average, and was usually too wide.", "In our tests on five halides of Tl or Pb, HSE06's gap with the coupling was 0.4 to 1.0 eV narrower than the measured one.", "The remaining notes are on the crystal's structure and ground state.", "In our tests on thirteen oxides of pentavalent V, the gap in r²SCAN was from 13% narrower than the measured one to 30% wider, and more often wider."], "values": {"refractive_index_at_long_wavelengths": 2.29, "electronic_permittivity": 5.26, "refractive_index_at_589_nm": 2.39, "refractive_index_at_589_nm_by_polarisation": {"along a": 2.38, "along b": 2.46, "along c": 2.34}, "birefringence_at_long_wavelengths": 0.106, "birefringence_at_589_nm": 0.12, "abbe_number": 16, "onset_of_direct_absorption_at_1_per_μm_eV": 3.33, "onset_above_band_gap_eV": 0.16, "onset_of_direct_absorption_at_10_per_μm_eV": 3.44, "direct_absorption_at_589_nm_per_μm": 0, "efficiency_of_an_ideal_solar_cell_0.5_μm_thick_by_direct_absorption_percent": 2.0}, "structure": {"cell": {"a": 10.026, "b": 5.247, "c": 7.093}, "sites": [["Pb", "4c", 0.1743, 0.25, 0.1051], ["V", "4c", 0.0287, 0.25, 0.5684], ["O", "4c", 0.1405, 0.25, 0.7313], ["O", "8d", 0.0894, 0.0061, 0.3875], ["Cl", "4c", 0.3951, 0.25, 0.4461]], "relaxed_in": "r²SCAN+rVV10", "starting_structure": "a calculated one from the Materials Project"}, "ground_state": {"method": "r²SCAN+rVV10", "program": "dft", "energy_above_hull_meV_per_atom": 0, "magnetic_order": "none"}, "notes_on_the_results": {"notes": ["Every transition is moved up by 0.92 eV, which makes the least direct gap 3.30 eV, as in HSE06. The band gap in HSE06 is 3.18 eV, and without phonons nothing is absorbed between the two.", "The transition across r²SCAN+rVV10's least direct gap, at Γ, is weak: its Kane energy 2|p|²/m is 0.07 eV, as a mean over polarisations (0.20 along a, 0.00 along b and 0.00 along c). The first transition at that point whose mean Kane energy is 1 eV or more lies 1.18 eV higher.", "Some polarisation reaches 1 per μm at 3.30 eV, and at 3.46 eV all of them do, a spread of 0.15 eV. By axis, it is first reached at 3.30 eV along a, 3.46 eV along b and 3.34 eV along c.", "Up to 10 eV, the mean ε₂, smoothed by 0.1 eV, has peaks of 1.7 at 3.6 eV, 4.5 at 4.8 eV and 12 at 7.6 eV.", "Sunlight (AM1.5G) offers 1.1 mA/cm² above the band gap of 3.18 eV, of which a film 500 nm thick on a mirror, with no reflection at its front, absorbs 0.8 by direct transitions. With only the radiative loss of a perfect absorber with that gap, a film's efficiency would be 2.0%."]}, "run_times": {"this_property": ["HSE06 single point with band energies (24 atoms, 32 k-points, bands at 1 k-point): 26 s on 16 vCPUs (AMD EPYC).", "r²SCAN+rVV10 single point with independent-particle optics (24 atoms, 48 k-points, 24-point k-mesh for the optics, 202 bands, k·p interpolation between the k-points): 98 s on 4 vCPUs (AMD EPYC).", "r²SCAN+rVV10 single point with independent-particle optics (24 atoms, 48 k-points, 1 k-point for the optics, 56 empty bands): 48 s on 4 vCPUs (AMD EPYC).", "Together these used 17 vCPU-minutes."]}}